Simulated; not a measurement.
{"formula": "Na4SnO4", "space_group": "P-1", "property": "relaxed structure and formation energy", "method": {"name": "r²SCAN", "program": "dft", "known_error": "On oxides and halides in our tests, it missed measured formation enthalpies by 0.07 eV per atom and volumes by 1% on average. Its competing phases and elements may have used any of our builds. Put on one zero, their energies agreed within 0.13 meV per atom in nine of ten, but about one magnetic run in fifty ended in another state."}, "notes": ["A learned potential took the relaxation's first steps, and DFT finished it. No distortion of lower symmetry was looked for, except any that an order of spins or orbitals brings, so the crystal may be unstable against one.", "The values with spin–orbit coupling rest on a further run, with no atom moved. All the others leave it out.", "The hull is built from a list of measured and predicted phases of these elements, in the same method. Most of those were relaxed by a learned potential and then loosely by DFT, which in a few left the potential's cell as it was.", "A label such as Na1 counts that element's sites, in the structure's order.", "The formation energy is relative to bcc Na, grey Sn and O₂ molecules.", "Our list of phases has no other structure of this formula, so none was compared.", "The gap in r²SCAN is typically 20 to 30% too narrow, by our tests."], "structure": {"cell": {"a": 5.859, "b": 5.871, "c": 8.818, "alpha": 82.22, "beta": 71.16, "gamma": 68.53}, "sites": [["Na", "2i", 0.0195, 0.2644, 0.4359], ["Na", "2i", 0.112, 0.7205, 0.1956], ["Na", "2i", 0.255, 0.2433, 0.0076], ["Na", "2i", 0.4379, 0.2485, 0.596], ["Sn", "2i", 0.3405, 0.7212, 0.7648], ["O", "2i", 0.1244, 0.517, 0.8045], ["O", "2i", 0.2012, 0.986, 0.6201], ["O", "2i", 0.3221, 0.4797, 0.372], ["O", "2i", 0.3506, 0.8401, 0.9573]], "relaxed_in": "r²SCAN", "before_relaxation": {"source": "a measured one from the Crystallography Open Database", "space_group": "P-1", "cell": {"a": 5.891, "b": 5.905, "c": 8.851, "alpha": 82.2, "beta": 71.23, "gamma": 68.39}, "sites": [["Na", "2i", 0.019, 0.2637, 0.437], ["Na", "2i", 0.1113, 0.7192, 0.1927], ["Na", "2i", 0.2555, 0.2426, 0.0086], ["Na", "2i", 0.4381, 0.2471, 0.5971], ["Sn", "2i", 0.3411, 0.721, 0.7642], ["O", "2i", 0.1289, 0.5184, 0.8044], ["O", "2i", 0.201, 0.985, 0.6221], ["O", "2i", 0.3233, 0.4771, 0.3696], ["O", "2i", 0.3501, 0.8403, 0.9545]]}}, "values": {"formation_energy_eV_per_atom": -1.71, "energy_above_hull_meV_per_atom": 26, "cohesive_energy_eV_per_atom": 3.81, "band_gap_eV": 2.75, "gap_is_direct": true, "least_direct_gap_eV": 2.75, "density_g_per_cm3": 3.42, "volume_Å3_per_atom": 14.84, "magnetic_order": "none", "formation_energy_with_spin_orbit_eV_per_atom": -1.708, "band_gap_with_spin_orbit_eV": 2.75, "least_direct_gap_with_spin_orbit_eV": 2.75, "dimensions_of_bonding": 3, "is_polar": false, "nearest_neighbours_Å": {"Sn–O": 1.95, "Na–O": 2.3}, "neighbours": {"Na1 and Na4": "5 O at 2.33 to 2.57 Å [NaO₅ square pyramid]", "Na2 and Na3": "4 O at 2.30 to 2.37 Å [NaO₄, with angles of 88 to 125°]", "Sn": "4 O (1 at 1.95, 2 at 1.97 and 1 at 1.98 Å) [SnO₄ tetrahedron, angles 104 to 115°]", "O1, O2 and O3": "1 Sn at 1.97 to 1.98 Å and 5 Na at 2.30 to 2.57 Å", "O4": "1 Sn at 1.95 Å and 3 Na at 2.30 Å"}, "shortest_distances_of_other_pairs_Å": {"Na–Sn": 3.03, "Na–Na": 3.03}, "lowest_mixture_of_other_formulas": [{"formula": "Na2SnO3", "space_group": "C2/m", "share_of_atoms": 0.667, "formation_energy_eV_per_atom": -1.925, "structure_is_from": "the Materials Project"}, {"formula": "Na2O", "space_group": "Fm-3m", "share_of_atoms": 0.333, "formation_energy_eV_per_atom": -1.356, "structure_is_from": "the Materials Project"}], "energy_above_that_mixture_meV_per_atom": 26}, "measured": ["Measured at 293 K: a = 5.891 Å, b = 5.905 Å, c = 8.851 Å, α = 82.20°, β = 71.23° and γ = 68.39° (European Journal of Solid State and Inorganic Chemistry 25, 119, 1988; COD 4030179). The relaxed volume is 1.4% smaller. In the measured cell, the relaxed fractional coordinates put every atom within 0.03 Å of its measured place.", "Measured: volume 15.05 Å³/atom (293 K, diffraction)."], "notes_on_the_results": {"notes": ["Through its 4 to 5 O, each Na shares edges with 2 to 7 Na and 0 to 2 Sn, and corners with 6 to 8 Na (Na–O–Na 85 to 168°) and 1 to 4 Sn. Through its 4 O, Sn shares edges with 3 Na, and corners with 12 Na.", "The relaxed crystal is itself among the listed phases, one from the Materials Project, and the Materials Project or the COD lists a sample in its space group.", "No moments survive from a start with parallel spins.", "The band gap is direct, at Γ. The valence bands are as high at the zone-boundary point k = (0.5, 0.5, 0), to within 0.01 eV. Here k is in the reciprocal axes of the conventional cell."]}, "run_times": {"relaxation_and_ground_state": ["r²SCAN single point, 2 runs (18 atoms): 7 s (32 k-points, spin-polarised) and 13 s (168 k-points) on 16 vCPUs (AMD EPYC).", "r²SCAN single point (18 atoms, 24 k-points): 8 s on 4 vCPUs (AMD EPYC).", "r²SCAN relaxation (18 atoms, 32 k-points, 5 steps): 8 s on 16 vCPUs (AMD EPYC).", "r²SCAN single point with band energies, 2 runs (18 atoms, 32 k-points): 8 s (bands at 59 k-points) and 12 s (bands at 144 k-points) on 16 vCPUs (AMD EPYC).", "r²SCAN+SOC single point with band energies (18 atoms, 24 k-points, bands at 13 k-points): 16 s on 16 vCPUs (AMD EPYC).", "Together these used 18 vCPU-minutes."]}}